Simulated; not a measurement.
{"formula": "Mn2FeZnC", "space_group": "P4/mmm", "property": "magnetocrystalline anisotropy and orbital moments", "method": {"name": "r²SCAN with spin–orbit coupling, in the projected form, by second variation, summed by tetrahedra, without the spins' canting", "program": "dft", "known_error": "On 20 ferromagnetic metals in our tests, given their measured structures and orders, it had the measured easy direction for 16 and the anisotropy constant within a factor of two for 10, but another order can reverse its sign. r²SCAN has no unique form for spins that can tilt. On 60 random magnets with small cells, in the DFT code but with smearing, older PAW data and coarser k-meshes, the spin–orbit part in its multicollinear form, which we trust less, differed from the projected form's by a median of 21%, and had the other sign for 6."}, "notes": ["The anisotropy is for 0 K, and includes the dipolar energy. We haven't tested the orbital moments against measurements.", "The remaining notes are on the crystal's structure and ground state.", "r²SCAN puts the magnetic metals Cr, Fe and Co too low in energy beside many of their compounds, so one that has been made can seem unstable, most of all where that element is among its competing phases.", "r²SCAN can give a metal moments that are too large, or that the real one lacks, and can choose the wrong order."], "caution": "Some of these results are doubtful; see the notes after them.", "structure": {"cell": {"a": 3.987, "c": 3.759}, "sites": [["Mn", "2e", 0, 0.5, 0.5], ["Fe", "1a", 0, 0, 0], ["Zn", "1c", 0.5, 0.5, 0], ["C", "1b", 0, 0, 0.5]], "relaxed_in": "r²SCAN", "starting_structure": "a calculated one from the Alexandria database"}, "values": {"anisotropy_constant_MJ_per_m3": 0.24, "anisotropy_energy_meV_per_magnetic_atom": 0.029, "easy_axis": "[1 −1 0]", "hard_axis": "[1 1 −0.52]", "direction_is_clear_of_the_k_point_error": true, "orbital_moments_μB": {"spins along [1 −1 0]": {"Mn": 0.01, "Fe": 0.039}, "spins along [0.23 0.23 1]": {"Mn": 0.007, "Fe": 0.051}}}, "ground_state": {"method": "r²SCAN", "program": "dft", "energy_above_hull_meV_per_atom": 38, "magnetic_order": "antiferromagnetic"}, "notes_on_the_results": {"notes": ["In the calculated order, spins are opposed in 1/4 of the Fe–Mn pairs at 2.74 Å and in 1/4 of the Mn–Mn pairs at 2.82 Å. The real crystal's pattern can be another.", "Spin–orbit coupling is added to the collinear state by second variation. In r²SCAN the spin moments within atomic spheres are Mn ±2.97; Fe ±2.13; Zn ±0.06; C ±0.17 and 0.00 μB. The magnetic atoms are taken to be those of Mn and Fe.", "The easiest direction is [1 −1 0]. Spins along [0.23 0.23 1] cost 0.0295 meV per magnetic atom more, and along [1 1 −0.52], the hardest, 0.1028. The barrier between the first two is K = 0.237 MJ/m³, to within about 0.008 from the k-points and how they are summed. The order has less symmetry than the crystal, and this is for the domain whose spins are reversed by the shortest step along [0 1 −1] and kept by that along [011].", "In meV per magnetic atom, the energy along [0.23 0.23 1] less that along [1 −1 0] is made of +0.0080 from spin–orbit coupling in second variation with smearing, −0.0008 from removing the smearing and +0.0223 from the dipolar fields between the atoms (without a sample's shape). Half the change in each element's spin–orbit energy is Mn −0.0348, Fe +0.0421, Zn +0.0001, C +0.0007. That splits what two elements cause together equally between them, and would add up to the first part if second order were exact.", "Orbital moments are means over a site's atoms, projected on orthogonalised (Löwdin) atomic orbitals, in second variation, and positive where parallel to the atom's spin.", "The elements' parts nearly cancel, so second variation may be far off a self-consistent result.", "The dipolar part is summed over the spin density of the run without spin–orbit coupling. It leaves out each atom's field on itself, taking an atom to be all the points that lie nearest to it. With touching spheres as the atoms, it would be +0.0192 meV per magnetic atom, in place of +0.0223.", "In its projected form, r²SCAN sees the spin density only along the direction that is being tested, so a tilt of the spins away from that direction has no exchange field. Symmetry lets the spins cant when they lie along some of these directions. The projected form leaves out the energy of that canting, which can exceed the whole anisotropy, and reverse its sign.", "The finest k-mesh has 1,568 points. The directions' energies are summed on it by tetrahedra, which have no smearing but converge more slowly with the k-mesh. The density, the spin and orbital moments and the elements' shares have a Gaussian smearing of 0.1 eV. The PAW data and the cutoff, of 561 eV, are the defaults of the DFT code.", "The remaining notes are on the crystal's structure and ground state.", "In its magnetic order, a distortion strains the crystal by up to 0.9% and shifts atoms by up to 0.08 Å, which is averaged out in the structure that is given."]}, "run_times": {"this_property": ["r²SCAN single point (20 atoms, 196 k-points, spin-polarised): 31 s on 8 vCPUs (Intel Xeon).", "NumPy and SciPy, dipolar sum over the spin density: 6 s on 8 vCPUs (Intel Xeon).", "r²SCAN single point with force-theorem magnetic anisotropy, continued from the converged state (20 atoms, 196 k-points, 1,568-point k-mesh for the non-self-consistent bands, spin-polarised): 10 min on 8 vCPUs (Intel Xeon).", "Together these used 89 vCPU-minutes."]}}